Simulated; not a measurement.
{"material": "amorphous Si₇₀N₃₀ at 2.268 g/cm³", "family": "covalent amorphous films", "design": {"base": "Si", "second": "N", "second_percent": 30, "third": null, "third_percent": 0, "fourth": null, "fourth_percent": 0, "packing": 87}, "nominal_atomic_percent": {"N": 30.0, "Si": 70.0}, "method": "Learned potentials (NEPs) cooled 6 melts of about 100 atoms (starting temperature 3100 to 3300 K) at 5.5 to 23 K/ps, at the design's density. Of several coolings of each, the amorphous one of lowest energy was annealed by the learned potential PET-MAD. The amorphous ones were 6 from NEP89. r²SCAN+rVV10 then relaxed each glass's atoms at 0 K. Springs hindered gas molecules from forming while it was hot, and where there is Si they also hinder any O from bonding to C or H. The density is an input. So fast a quench leaves far more dangling bonds than a real film has, and the composition may really crystallise or unmix. VASP then calculated the cells in r²SCAN+rVV10 at one k-point, without spin. A cell counts as relaxed if no force is over 0.15 eV/Å. A learned potential proposes how the ions follow a strain or a field, and directions in which it slides are pinned. That can leave one cell's modulus a fifth too high. The moduli are Voigt's averages, an upper bound. Neighbours are counted within 0.4 Å of the sum of their covalent radii but not across four-membered rings, and their means are over the atoms other than hydrogen. The mean bond length averages each kind of bond's median, and leaves out bonds to hydrogen. The formation energy is from the elements' crystals and molecules, whose runs had their own cutoff and k-meshes, with no correction. The electrons' responses are plain r²SCAN's. ε∞ and the Born charges are from our DFT code, by perturbation theory on a 6×6×6 mesh, and the ions' part of κ from its r²SCAN+rVV10 forces at one k-point, all with the cells as VASP had relaxed them. VASP's spectrum, of independent electrons on a 2×2×2 mesh, serves only to test each cell's gap and ε∞. No index is given.", "check_against_measurements": {"summary": "Against measurements on deposited films, at their measured densities, this method's mean error, and its root-mean-square error in a change, were: Young's modulus 15% high and 31% (9 cases, and 4 with no value); index 31% high and 76% (10 cases, and 7 with no value); dielectric constant κ 4% low and 23% (13 cases, and 1 with no value). Over amorphous materials of all sorts, they were 1% high and 2% for 50 bond lengths, and 1% high and 13% for 53 coordination numbers. The index did no better than predicting no change. No formation energy or thermal conductivity was compared. Those cases had ε∞, the Born charges and the forces from VASP, so κ with our DFT code's hasn't been compared with measurements.", "properties": {"Young's modulus": {"bar": "missed, with an error in a change of 31%, against a bar of 22% and 143% for predicting no change", "least_change_taken_as_resolved": "37%"}, "dielectric constant κ": {"bar": "missed, with an error in a change of 23%, against a bar of 15% and 40% for predicting no change", "least_change_taken_as_resolved": "27%"}, "mean bond length": {"bar": "missed, with an error in a change of 2.7% among films, against a bar of 2% and 22% for predicting no change", "least_change_taken_as_resolved": "4%"}, "mean coordination number": {"bar": "missed, with an error in a change of 13% (15% among films), against a bar of 10% and 69% for predicting no change", "least_change_taken_as_resolved": "17%"}}, "failed": {"refractive index": "an error in a change of 76%, against a bar of 3.5% and 18% for predicting no change"}}, "density_g_per_cm3": {"mean": 2.268, "standard_error": 0.0, "cells": 6}, "youngs_modulus_gpa": {"mean": 120.085, "standard_error": 3.883, "cells": 6}, "static_dielectric_constant": {"mean": 12.547, "standard_error": 0.296, "cells": 2}, "mean_coordination": {"mean": 3.623, "standard_error": 0.014, "cells": 6}, "mean_bond_length_angstrom": {"mean": 2.085, "standard_error": 0.003, "cells": 6}, "formation_energy_ev_per_atom": {"mean": -0.329, "standard_error": 0.006, "cells": 6}, "pressure_gpa": {"mean": -4.832, "standard_error": 0.434, "cells": 6}, "reuss_lower_bound_on_youngs_modulus_gpa": 116.347, "neighbours": {"N": {"Si": {"number": 3.011, "median_distance_angstrom": 1.762}}, "Si": {"N": {"number": 1.29, "median_distance_angstrom": 1.762}, "Si": {"number": 2.595, "median_distance_angstrom": 2.407}}}, "notes_on_the_results": {"remarks": ["Cell 1 gave no response to a field. Its gap in r²SCAN is under 0.25 eV on the spectrum's mesh. Defect levels often inflate such a cell's ε∞, so it has no ε∞ or κ.", "Cell 2 gave no response to a field. Its gap in r²SCAN is under 0.25 eV on the spectrum's mesh. Defect levels often inflate such a cell's ε∞, so it has no ε∞ or κ.", "The cells that count have small voids, as 2% of their volume lies over 2.5 Å from any atom.", "HSE06's highest filled and lowest empty levels at Γ, which may be a defect's, lie 0.66, 0.50, 1.36, 1.27 eV apart in the cells. It puts the six levels on each side of the gap 0.42 eV further apart, on average, than r²SCAN does."]}, "run_times": ["melt and quenches on learned NEPs in LAMMPS, and an anneal on PET-MAD-S 1.6, 6 runs (100 atoms): 3,555 to 4,152 s each on 4 vCPUs (AMD EPYC).", "r²SCAN response to a field in our DFT code, 2 runs (100 atoms): 131 to 132 s each on one H100.", "r²SCAN+rVV10 force constants in our DFT code, along moves proposed by the learned potential PET-MAD-S 1.6, 2 runs (100 atoms): 314 to 410 s each on 8 vCPUs (Intel Xeon)."]}